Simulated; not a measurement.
{"step": "Si–Si + H₂ → Si–H + H–Si", "site": "a vacancy of O", "place": "0.9 Å into the Si₀.₅Ge₀.₅ from interface 1, strained Si₀.₅Ge₀.₅(001) under SiO₂", "stack": "SiO₂ on strained Si₀.₅Ge₀.₅(001)", "series": ["the reactions of one O vacancy (at O208, a vacancy of O) in a stack of SiO₂ on strained Si₀.₅Ge₀.₅(001), by the reagent", "the step Si–Si + H₂ → Si–H + H–Si, at the O vacancy of amorphous SiO₂ in a stack of SiO₂ on strained Si₀.₅Ge₀.₅(001), by its depth at interface 1, strained Si₀.₅Ge₀.₅(001) under SiO₂", "Si–Si + H₂ → Si–H + H–Si, at the vacancy that O208 leaves in a stack of SiO₂ on Si(001) (model 3), and in stacks of the same bonding, by the channel's share of Ge"], "model": "The clean cell has 208 atoms and is 10.9 × 10.9 Å in the plane. It repeats 18 Å of Si₀.₅Ge₀.₅ and 12 Å of amorphous SiO₂, with no vacuum. In the plane the Si₀.₅Ge₀.₅ has r²SCAN's lattice constant of Si (a = 5.444 Å). The alloy is ordered, but its atoms that bond to the film's anions are all Si, and so are those that bear H. Its band edges are those of a 16-atom cell, which in r²SCAN lay within 0.06 eV (about 10% of the gap) of the mean of six random 64-atom ones. The film is one small, fully bonded network of about 2.2 g/cm³, which stands in for the glass. The channel's atoms with one, two and three bonds to O number 2, 5 and 2 at interface 1, and 2, 5 and 0 at interface 2. The cell has the bonds of a model of SiO₂ on Si(001). That is one of 48 networks that were annealed by switching bonds under a model of springs, with six H atoms on chosen sorts of site. The learned potential PET-MAD relaxed the lowest, and r²SCAN chose among eight for a low energy, a clean gap, a small field in the channel and a usual density. The cell was aged until 47 anneals and pushes with PET-MAD proposed nothing that r²SCAN put 0.01 eV lower. r²SCAN then relaxed its atoms and its period. A real interface has many local structures, and this is only one. The disorder of so small a cell leaves a built-in field of about 0.5 V/nm in the film, in HSE06, which shifts its levels with depth.", "method": "Plane-wave PAW DFT in our DFT code, with waves that fade out about a cutoff of 510 eV and end at 561, the one k-point (¼, ¼, ¼) and 0.01 eV of Gaussian smearing. A model of springs sketched routes for this step, with its possible partners and the sides from which they meet. A learned potential followed those, and proposed 3 routes. The meta-GGA r²SCAN took a single point at each one's top, and relaxed the ends of the lowest 2, with all atoms free in a fixed lattice. It ran a climbing-image nudged elastic band of five inner images on 2 of them, and the one with about the lowest top is given, with a preference for the named bonds and for low ends. The screened hybrid HSE06 then relaxed that route's ends and band again. The values in the double range-separated hybrid HISS are single points on HSE06's structures. The values in r²SCAN+rVV10 and the GGA RPBE are single points on r²SCAN's structures. The periodic images of each stage's fitted dipole are removed by this study's own model of layered dielectrics. Every functional's start, top and end were solved with a search for lower electronic states. This is one step at one site of one model, and another mechanism can be lower. The energies have no vibrations, tunnelling or temperature.", "known_errors": "Against 10 measured activation energies of H₂'s reaction with dangling bonds and of the H's loss, with zero-point terms, HSE06 was 0.35 eV off on average (16% of their size). That missed our marks, but beat predicting no change between like cases. The others' mean misses were: HISS 0.36 eV (17%), r²SCAN 0.39 eV (18%). At the Si and Ge of a channel, its barriers counted from H₂ in the gas were on average 0.33 eV too low (21%), and its energies to free an H atom 0.48 eV too high (18%). Some of the measured barriers count from H₂ dissolved in the oxide, which could move that first error by 0.1 eV (6%) either way. Those are all in Si, SiGe, SiC or SiO₂, and no other material's, passivant's or step's energy was checked. In 162 cases drawn at random, a wider search from another seed found a top over 0.1 eV lower in r²SCAN for 11, by up to 1.05 eV (65% of its barrier). In 124 cases, VASP's r²SCAN barrier on the same structures differed by 0.01 eV on average (0.9%). A site alone was relaxed once from the clean stack's structure, with no search for lower forms. ", "notes": ["In r²SCAN another route's start, with the reactants placed otherwise, lies 0.07 eV under this one's, so the barrier from there is that much higher."], "conventions": "The reaction energy is the end's less the start's. Each is this route's own local minimum, with the reactants or the products side by side, and their lowest form can lie well under it. Atoms keep their numbers in the clean stack, but for added ones and the site's own H, which follow those, and z runs across the layers. Each near atom is given in one periodic image, so a bond may cross the cell's edge. An IAO charge is an atom's charge in our DFT code's intrinsic atomic orbitals.", "bonds_in_HSE06": {"broken": ["Si98–Si99", "H209–H210"], "formed": ["Si98–H209", "Si99–H210"]}, "barrier_eV": {"HSE06": 1.45, "HISS": 1.55, "r²SCAN": 1.4, "r²SCAN+rVV10": 1.4, "RPBE": 1.45}, "reverse_barrier_eV": {"HSE06": 2.08, "HISS": 2.34, "r²SCAN": 2.05, "r²SCAN+rVV10": 2.03, "RPBE": 1.77}, "reaction_energy_eV": {"HSE06": -0.64, "HISS": -0.79, "r²SCAN": -0.65, "r²SCAN+rVV10": -0.63, "RPBE": -0.32}, "eV over the neutral site alone and H₂ in the gas": {"start": {"HSE06": 0.18, "HISS": 0.12, "r²SCAN": 0.18, "r²SCAN+rVV10": 0.09, "RPBE": 0.48}, "top": {"HSE06": 1.63, "HISS": 1.68, "r²SCAN": 1.58, "r²SCAN+rVV10": 1.48, "RPBE": 1.94}, "end": {"HSE06": -0.46, "HISS": -0.67, "r²SCAN": -0.47, "r²SCAN+rVV10": -0.55, "RPBE": 0.16}}, "agreement_of_the_functionals": {"spread_of_the_barrier": "0.15 eV, or 10% of HSE06's barrier", "all_give_the_reaction_energy_one_sign": true}, "paths": {"HSE06": {"distance_along_it_angstrom": [0.0, 1.42, 2.62, 3.99, 5.28, 6.17, 6.9], "uncorrected_energy_eV": [0.0, 0.04, 0.06, 0.46, 1.45, -0.28, -0.64], "lengths_angstrom": {"Si98–Si99": [2.62, 2.61, 2.62, 2.77, 3.15, 3.42, 3.71], "Si98–H209": [3.11, 2.81, 2.74, 2.52, 1.76, 1.49, 1.48], "Si99–H210": [3.0, 2.83, 2.85, 2.59, 2.13, 1.5, 1.48], "H209–H210": [0.74, 0.74, 0.74, 0.75, 0.88, 1.62, 1.92]}}, "r²SCAN": {"distance_along_it_angstrom": [0.0, 0.07, 1.22, 1.86, 2.92, 3.77, 4.54], "uncorrected_energy_eV": [0.0, 0.0, 0.18, 0.53, 1.4, -0.24, -0.65], "lengths_angstrom": {"Si98–Si99": [2.63, 2.63, 2.71, 2.84, 3.13, 3.38, 3.71], "Si98–H209": [2.77, 2.77, 2.69, 2.43, 1.77, 1.49, 1.48], "Si99–H210": [2.85, 2.85, 2.69, 2.55, 2.12, 1.51, 1.48], "H209–H210": [0.74, 0.74, 0.74, 0.75, 0.9, 1.6, 1.94]}}}, "hydrogen's_vibrations_in_r²SCAN": {"moving_atoms_with_all_others_held": ["H209", "H210"], "harmonic_modes_per_cm": {"start": [148, 236, 343, 455, 562, 4419], "top": ["908i", 315, 860, 968, 1447, 2276], "end": [555, 612, 724, 890, 2168, 2202], "H₂ in the gas": [4437]}, "zero_point_energy_to_add_eV": {"barrier": {"H": -0.018, "D": -0.013}, "top_over_H₂_in_the_gas": {"H": 0.09, "D": 0.06}, "reverse_barrier": {"H": -0.08, "D": -0.056}, "reaction_energy": {"H": 0.061, "D": 0.043}}}, "rates": {"about": "Estimates as (kT/h) exp(−barrier/kT), with any zero-point term above, and with no entropy or tunnelling. They are for atoms that already lie as at that end, so the supply of a reactant isn't in them. A barrier under 0.15 eV has none, nor has a path with no top between its ends, or an end that is held or that lies over a dip. The isotope ratio is from the harmonic partition functions of the modes above. An error of 0.1 eV is a factor of 18 at 125 °C, and of 6 at 400 °C.", "forward at 125 °C": {"log10_per_second": {"HSE06": -5.2, "HISS": -6.5, "r²SCAN": -4.6, "r²SCAN+rVV10": -4.6, "RPBE": -5.2}, "spread_in_decades": 1.9, "rate_over_that_with_D_for_every_moving_H": 2.2}, "forward at 400 °C": {"log10_per_second": {"HSE06": 2.4, "HISS": 1.7, "r²SCAN": 2.8, "r²SCAN+rVV10": 2.8, "RPBE": 2.4}, "spread_in_decades": 1.1, "rate_over_that_with_D_for_every_moving_H": 2.1}, "reverse at 125 °C": {"log10_per_second": {"HSE06": -12.4, "HISS": -15.7, "r²SCAN": -12.0, "r²SCAN+rVV10": -11.8, "RPBE": -8.5}, "spread_in_decades": 7.2, "rate_over_that_with_D_for_every_moving_H": 2.1}, "reverse at 400 °C": {"log10_per_second": {"HSE06": -1.8, "HISS": -3.8, "r²SCAN": -1.6, "r²SCAN+rVV10": -1.5, "RPBE": 0.5}, "spread_in_decades": 4.3, "rate_over_that_with_D_for_every_moving_H": 1.7}}, "electrons_in_HSE06": {"gap of Si₀.₅Ge₀.₅, eV": 0.74, "start": {"iao_charges": {"H209": -0.01, "H210": 0.02, "Si99": 0.58, "Si98": 0.57}}, "top": {"iao_charges": {"H209": 0.01, "H210": 0.08, "Si99": 0.36, "Si98": 0.75}, "localised orbitals over the valence edge of Si₀.₅Ge₀.₅": [{"eV": -0.82, "spin": "both", "filling": 1.0, "largest_shares": {"Si99": 0.13, "H210": 0.07, "Si92": 0.05, "H209": 0.04}}]}, "end": {"iao_charges": {"H209": -0.1, "H210": -0.14, "Si99": 0.73, "Si98": 0.66}}}, "ends_in_HSE06": {"start": [{"atom": "H209", "bonds_angstrom": {"H210": 0.744}}, {"atom": "H210", "bonds_angstrom": {"H209": 0.744}}, {"atom": "Si99", "bonds_angstrom": {"O190": 1.658, "Si92": 2.355, "Ge91": 2.395, "Si98": 2.619}, "bond_angles_degrees": [99.4, 103.7, 105.3, 106.7, 110.2, 129.0]}, {"atom": "Si98", "bonds_angstrom": {"O203": 1.66, "Ge95": 2.318, "Si90": 2.325, "Si99": 2.619}, "bond_angles_degrees": [96.6, 102.1, 108.1, 109.9, 111.7, 128.3]}], "end": [{"atom": "H209", "bonds_angstrom": {"Si98": 1.481}}, {"atom": "H210", "bonds_angstrom": {"Si99": 1.48}}, {"atom": "Si99", "bonds_angstrom": {"H210": 1.48, "O190": 1.634, "Si92": 2.326, "Ge91": 2.342}, "bond_angles_degrees": [101.1, 102.7, 106.3, 111.3, 115.4, 117.6]}, {"atom": "Si98", "bonds_angstrom": {"H209": 1.481, "O203": 1.648, "Ge95": 2.299, "Si90": 2.316}, "bond_angles_degrees": [98.8, 103.3, 109.8, 111.6, 113.2, 118.6]}]}, "near_atoms_in_HSE06_angstrom": {"start": {"H210": [-2.15, -0.53, 1.16], "H209": [-1.6, -0.89, 0.81], "Si98": [0.8, -0.36, -1.11], "Si99": [-1.26, 1.26, -1.08], "O108": [-0.94, -2.51, -0.78], "O190": [-2.05, 1.93, 0.21], "O203": [1.61, -1.01, 0.19], "Si90": [-0.24, -2.09, -2.25], "O200": [1.48, 2.35, 1.55], "Ge95": [2.52, 0.58, -2.34], "O157": [-0.03, -2.25, 3.09], "O166": [-1.68, -0.27, 3.6], "O188": [2.51, -2.03, 2.34], "Ge91": [-2.97, 0.22, -2.4], "Si123": [2.94, -1.67, 0.84], "Si92": [-0.44, 2.95, -2.49], "Si105": [2.08, 3.39, 0.42], "Si97": [-2.44, -3.15, -0.74], "Si131": [-3.43, 2.44, 0.89], "Ge103": [3.69, 2.03, -0.71], "Si124": [-1.47, -1.89, 3.73], "Si81": [-1.67, -1.09, -3.86], "Ge84": [1.03, 1.71, -3.89], "Si102": [-4.06, -1.56, -1.25], "O177": [-2.63, -2.63, 2.89], "H109": [-4.52, -1.16, 0.09], "Si100": [0.73, 4.42, -1.12], "O152": [4.21, -0.65, 0.89], "O191": [-4.52, 1.22, 0.93], "O197": [-2.89, -3.86, 0.64], "Si85": [3.75, -1.01, -3.7], "O196": [-4.06, 3.74, 0.13]}, "top, those over 0.1 Å from the start": {"H210": [0.0, 0.0, 0.0], "H209": [0.46, -0.57, 0.48], "Si98": [1.13, -0.72, -1.14], "O108": [-1.02, -2.47, -0.73], "O203": [2.27, -1.58, -0.34], "O166": [-1.65, -0.2, 3.46], "O188": [2.46, -1.96, 2.23], "Si123": [3.29, -1.89, 0.87], "Si124": [-1.48, -1.82, 3.62], "O177": [-2.62, -2.55, 2.74], "O152": [4.42, -0.74, 1.03], "O191": [-4.48, 1.22, 1.03], "O197": [-2.99, -3.9, 0.59]}, "end, those over 0.1 Å from the start": {"H210": [-0.48, 0.52, -0.98], "H209": [0.72, -0.33, 0.26], "Si98": [1.3, -0.85, -1.0], "Si99": [-1.57, 1.49, -1.22], "O203": [2.53, -1.81, -0.48], "O166": [-1.65, -0.19, 3.45], "O188": [2.45, -1.97, 2.17], "Ge91": [-3.1, 0.25, -2.48], "Si123": [3.4, -1.97, 0.87], "Si92": [-0.48, 3.07, -2.52], "Si124": [-1.47, -1.81, 3.61], "O177": [-2.6, -2.53, 2.73], "H109": [-4.42, -1.09, 0.08], "O152": [4.47, -0.77, 1.07], "O191": [-4.49, 1.23, 1.06], "O197": [-2.99, -3.89, 0.6]}}, "other_routes_in_r²SCAN": ["Its top lies 0.23 eV over the given one's."], "run_times": ["r²SCAN relaxation in our DFT code (208 atoms): 57 s on 16 vCPUs (AMD EPYC).", "r²SCAN single point with a search for lower states in our DFT code, 5 runs (207 to 209 atoms): 113 to 330 s each on 16 vCPUs (AMD EPYC, AMD EPYC 9755, Intel Xeon).", "sketches of the reaction's routes from a model of springs: 3 s on 2 vCPUs (AMD EPYC).", "searches for saddles and their ends with a learned potential, and not DFT (209 atoms): 26 s on one shared H100.", "r²SCAN single point in our DFT code, 3 runs (209 atoms): 68 to 70 s each on 16 vCPUs (Intel Xeon, Intel Xeon 6975P-C).", "r²SCAN relaxation of a reaction's end in our DFT code, 5 runs (207 to 209 atoms): 133 to 227 s each on 16 vCPUs (AMD EPYC 9755, Intel Xeon).", "r²SCAN elastic band in our DFT code, 2 runs (209 atoms): 889 to 2,079 s each on 16 vCPUs (AMD EPYC 9R45, Intel Xeon Platinum 8488C).", "HSE06 relaxation in our DFT code (208 atoms): 292 s on 16 vCPUs (AMD EPYC).", "HSE06 single point with a search for lower states in our DFT code (208 atoms): 31 s on one H200.", "HSE06 relaxation of a reaction's end in our DFT code, 2 runs (209 atoms): 258 to 588 s each on 16 vCPUs (AMD EPYC, Intel Xeon).", "HSE06 elastic band in our DFT code (209 atoms): 1,636 s on 32 vCPUs (AMD EPYC).", "HSE06 single point with a search for lower states in our DFT code, 4 runs (207 to 209 atoms): 33 to 37 s each on one H100.", "HSE06 relaxation of a reaction's end in our DFT code (207 atoms): 15 s on one H100.", "HISS single point with a search for lower states in our DFT code, 5 runs (207 to 209 atoms): 47 to 64 s each on one H100.", "RPBE single point with a search for lower states in our DFT code, 5 runs (207 to 209 atoms): 84 to 518 s each on 16 vCPUs (AMD EPYC, Intel Xeon).", "r²SCAN+rVV10 single point with a search for lower states in our DFT code, 5 runs (207 to 209 atoms): 103 to 339 s each on 16 vCPUs (AMD EPYC, Intel Xeon).", "r²SCAN displacements of hydrogen in our DFT code, 3 runs (209 atoms): 282 to 507 s each on 16 vCPUs (AMD EPYC, Intel Xeon)."]}